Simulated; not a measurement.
{"formula": "Ru6ZnSi5", "space_group": "Immm", "property": "optical response and colour of a metal", "method": {"name": "r²SCAN", "program": "dft", "known_error": "In our tests on 21 metals, its reflectance near 633 nm missed the measured one by 4 percentage points in the median, but by 19 to 28 in copper, TiN and AuAl₂, and in an earlier test by 38 in VN."}, "notes": ["The spectrum is that of independent particles, without local fields or spin–orbit coupling. The free electrons' damping isn't calculated, but taken as 0.1 eV. The transitions between bands are smeared by 0.1 eV, and their lifetimes, which would smooth peaks and dips, are left out.", "A reflectance is a flat surface's at normal incidence, and the colour is that of its mirror reflection in daylight. They and ε are means over polarisations. The film is free-standing and has that mean ε, and the sunlight is AM1.5G. The sphere is far smaller than the wavelength, and a value for a range is a mean over photon energy. The dip is the lowest clear local minimum from 390 to 750 nm, and its place is only rough.", "The lowest plasmon is taken as the first energy at which ε₁ rises through zero with an ε₂ under 2, or under 5 if that zero is sharp. The strongest peak of energy loss can lie far higher. Over 8 eV ε₁ often grazes zero, so the plasmon can be many eV wide, and another zero could have counted. Its energy hasn't been tested against measurement."], "structure": {"cell": {"a": 4.122, "b": 5.851, "c": 12.377}, "sites": [["Ru", "4g", 0, 0.2594, 0], ["Ru", "8l", 0, 0.2446, 0.3294], ["Zn", "2b", 0, 0.5, 0.5], ["Si", "2c", 0.5, 0.5, 0], ["Si", "4i", 0, 0, 0.1636], ["Si", "4j", 0.5, 0, 0.3326]], "relaxed_in": "r²SCAN", "starting_structure": "a guess, made by putting other elements into another crystal's structure, and relaxing or resizing it with learned potentials"}, "values": {"unscreened_plasma_energy_of_free_electrons_eV": 6.01, "least_unscreened_plasma_energy_over_polarisations_eV": 5.67, "polarisation_of_plasmon_and_onset": "none, as they are those of the mean ε", "lowest_plasmon_eV": 23.73, "interband_onset_eV": null, "reflectance_percent": {"450 nm": 42, "550 nm": 38, "633 nm": 32, "650 nm": 30}, "permittivity_at_633_nm": {"ε1": 8.1, "ε2": 7.2}, "dip_in_reflectance": {"wavelength_nm": 740, "reflectance_percent": 24}, "interband_ε2": {"0.5 eV": 30, "0.75 eV": 9.2, "1 eV": 4.3, "1.25 eV": 2.6, "1.5 eV": 3.2, "2 eV": 7.2, "3 eV": 16, "5 eV": 8.2}, "colour_CIELAB": {"L*": 67, "a*": -3, "b*": -6, "C*": 7}, "sunlight_absorbed_by_an_opaque_piece_percent": 46, "daylight_through_a_10_nm_film_percent": 38, "width_of_hyperbolic_range_eV": 0.0, "absorption_of_a_small_sphere_in_water_um2_per_um3": {"400 to 700 nm": 9.9, "700 to 1350 nm": 13}, "mean_interband_ε2_from_800_to_2500_nm": 7.2}, "ground_state": {"method": "r²SCAN", "program": "dft", "energy_above_hull_meV_per_atom": 0, "magnetic_order": "none"}, "notes_on_the_results": {"notes": ["The free electrons' plasma energy is 6.01 eV (6.3 along a, 6.1 along b and 5.7 along c). The mean ε₁ first rises through zero at 1.57 eV, but with an ε₂ of 4.5 that is too damped to count as a plasmon. With such a loss a zero counts only if its width is under a fifth of its energy, and this one's width is 0.32 eV. The lowest zero that is sharp, or has little loss, is the plasmon at 23.73 eV. By axis, the lowest plasmons are: none under 8 eV (a zero at 1.55 eV is too damped) along a, 1.56 eV along b and 1.59 eV along c.", "Up to 8 eV, the mean ε₂ of the transitions between bands has a local peak of 17 at 3.2 eV. It is already over 1 at 0.3 eV, the lowest energy that is looked at, so no onset is given. A clear window, in which it stays under 1 just above the plasmon, is looked for only where the plasmon lies under 5 eV.", "Between 0.5 and 5 eV, a small sphere of it in water absorbs with its most prominent peak at 1.46 eV, where its cross-section for each volume is 37 μm² per μm³ and ε is −3.3 + 4.0i for the polarisation that absorbs most. By 5 eV that cross-section has risen further, to 55. The sphere's plasmon needs ε₁ near −3.5 and a small ε₂.", "From 4.59 eV to 5.18 eV, ε₁ is negative for one polarisation and positive for another. But to count as hyperbolic it has to be larger in size than ε₂ in both, and no such range is 0.05 eV wide. Within that stretch it comes nearest at 4.67 eV, where ε is 0.74 + 11i along a, −0.25 + 11i along b and −0.80 + 11i along c."]}, "run_times": {"this_property": ["r²SCAN single point with independent-particle optics (12 atoms, 432 k-points, 143 bands, k·p interpolation between the k-points): 2.9 min on 4 vCPUs (AMD EPYC)."]}}